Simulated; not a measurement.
{"formula": "Ba2Te3", "space_group": "P-1", "property": "Seebeck coefficient against doping and temperature", "of": {"carriers": "holes"}, "method": {"name": "Boltzmann equation at a constant relaxation time, on r²SCAN's bands with spin–orbit coupling and without rVV10", "program": "The DFT code and BoltzTraP2 26.3.1", "known_error": "In our only tests with gaps over 1 eV in r²SCAN, on three oxides and TiCoSb, whose gaps reach 2.2 eV, it fell short of all 14 measured coefficients, typically by a third."}, "notes": ["BoltzTraP2 interpolated the bands from 645 k-points that symmetry leaves distinct, and misses further points near the edges by about 1 meV.", "Each mass is that of one parabolic band with as many holes and the same conductivity or Seebeck coefficient. Those are of the holes alone, and count the undoped crystal's own among them.", "The values without an axis are for grains of all orientations side by side. In so low a symmetry the axes are the conductivity's principal ones, which are found anew at each doping and temperature.", "While one sign of carrier conducts, the coefficient depends on how the relaxation time changes with energy, and not on its length. The second set of values has scattering in proportion to the density of states, which in doped crystals missed measurements by more, nearly always falling short, and sometimes had the wrong sign.", "The highest power factor is sought among the dopings of 10¹⁷ to 10²¹ per cm³ that give the coefficient the carriers' own sign, and leave the Fermi level within 0.5 eV of the gap.", "Doping only moves the Fermi level in the static crystal's bands, which is crude at 10²¹ per cm³. Phonon drag and polarons are left out, and whether the crystal can be so doped or so heated isn't calculated.", "The remaining notes are on the crystal's structure and ground state.", "Without spin–orbit coupling, a narrow gap in r²SCAN+rVV10 of a compound of Sb, Te, Hg or Tl can be too wide as well as too narrow."], "caution": "Some of these results are doubtful; see the notes after them.", "structure": {"cell": {"a": 5.289, "b": 5.881, "c": 7.133, "alpha": 84.03, "beta": 78.66, "gamma": 73.53}, "sites": [["Ba", "2i", 0.3325, 0.2874, 0.2334], ["Te", "1a", 0, 0, 0], ["Te", "2i", 0.3014, 0.3077, 0.7226]], "relaxed_in": "r²SCAN+rVV10", "starting_structure": "a calculated one from the Alexandria database"}, "values": {"net_doping_per_cm3": [1e+18, 1e+19, 1e+20, 1e+21], "seebeck_coefficient_microvolt_per_K": {"300 K": [583, 386, 203, 68], "600 K": [684, 486, 291, 116], "900 K": [333, 528, 338, 151]}, "seebeck_coefficient_with_scattering_by_density_of_states_microvolt_per_K": {"300 K": [504, 308, 134, 43], "600 K": [616, 419, 228, 80], "900 K": [-32, 464, 285, 115]}, "seebeck_coefficient_by_axis_microvolt_per_K": {"best conducting": {"300 K": [567, 371, 188, 57], "600 K": [664, 466, 272, 101], "900 K": [76, 510, 317, 137]}, "second": {"300 K": [601, 404, 218, 74], "600 K": [700, 502, 307, 128], "900 K": [622, 543, 358, 166]}, "third": {"300 K": [626, 429, 242, 86], "600 K": [720, 521, 324, 129], "900 K": [624, 551, 355, 154]}}, "conductivity_over_relaxation_time_1e18_per_ohm_m_s": {"300 K": [0.032, 0.32, 3.0, 25], "600 K": [0.027, 0.27, 2.7, 23], "900 K": [0.035, 0.24, 2.3, 21]}, "conductivity_over_relaxation_time_by_axis_1e18_per_ohm_m_s": {"best conducting": {"300 K": [0.059, 0.59, 5.4, 36], "600 K": [0.043, 0.43, 4.2, 32], "900 K": [0.055, 0.35, 3.4, 28]}, "second": {"300 K": [0.027, 0.27, 2.7, 26], "600 K": [0.026, 0.26, 2.6, 25], "900 K": [0.035, 0.25, 2.5, 24]}, "third": {"300 K": [0.0098, 0.099, 1.0, 13], "600 K": [0.012, 0.12, 1.2, 12], "900 K": [0.014, 0.12, 1.2, 11]}}, "undoped_seebeck_coefficient_microvolt_per_K": {"600 K": -551, "900 K": -413}, "undoped_seebeck_coefficient_with_scattering_by_density_of_states_microvolt_per_K": {"600 K": -790, "900 K": -563}, "undoped_seebeck_coefficient_by_axis_microvolt_per_K": {"best conducting": {"600 K": -819, "900 K": -592}, "second": {"600 K": 692, "900 K": 460}, "third": {"600 K": 260, "900 K": 239}}, "undoped_conductivity_over_relaxation_time_1e18_per_ohm_m_s": {"600 K": 0.00068, "900 K": 0.037}, "undoped_conductivity_over_relaxation_time_by_axis_1e18_per_ohm_m_s": {"best conducting": {"600 K": 0.0016, "900 K": 0.09}, "second": {"600 K": 0.00028, "900 K": 0.013}, "third": {"600 K": 0.00012, "900 K": 0.007}}, "undoped_carriers_of_each_sign_per_cm3": {"600 K": 5700000000000000.0, "900 K": 3.3e+17}, "fermi_level_below_the_valence_band_top_eV": {"300 K": [-0.11, -0.05, 0.02, 0.15], "600 K": [-0.28, -0.16, -0.04, 0.13], "900 K": [-0.47, -0.3, -0.11, 0.11]}, "conductivity_mass_in_electron_masses": {"300 K": [0.88, 0.89, 0.93, 1.1], "600 K": [1.0, 1.0, 1.1, 1.2], "900 K": [1.2, 1.2, 1.2, 1.3]}, "seebeck_mass_in_electron_masses": {"300 K": [2.0, 2.0, 2.1, 2.3], "600 K": [2.2, 2.2, 2.2, 2.1], "900 K": [2.1, 2.1, 2.1, 2.1]}, "highest_power_factor_over_relaxation_time_1e10_W_per_m_K2_s": {"300 K": 15, "600 K": 34, "900 K": 49}, "doping_at_that_power_factor_per_cm3": {"300 K": 4e+20, "600 K": 5e+20, "900 K": 8e+20}, "seebeck_coefficient_at_that_power_factor_microvolt_per_K": {"300 K": 122, "600 K": 159, "900 K": 172}, "gap_of_these_bands_eV": 1.05}, "ground_state": {"method": "r²SCAN+rVV10", "program": "dft", "energy_above_hull_meV_per_atom": 72, "magnetic_order": "none"}, "notes_on_the_results": {"notes": ["The undoped crystal's own electrons and holes change the coefficient by 10 μV/K or more up to 10¹⁸ per cm³ at 900 K, and the second set's often at heavier doping and lower temperature too. Those values hang on the gap, and on giving electrons and holes the same relaxation time. r²SCAN usually makes a gap too narrow. HSE06 gives these bands a gap of 1.41 eV.", "The bands have a gap of 1.05 eV, against a gap of 1.08 eV without spin–orbit coupling.", "Within 0.3 eV of their top, the valence bands have maxima at the zone-boundary point k = (0.5, 0, 0) (one valley), at the zone-boundary point k = (0.5, 0.5, 0.5) (one valley, 0.02 eV lower) and at the zone-boundary point k = (0, 0.5, 0) (one valley, 0.08 eV lower). Here k is in the reciprocal axes of the conventional cell. Valleys with a barrier of under 15 meV between them count as one.", "The undoped values hang on the gap, and the coefficient above all on the assumption that electrons and holes have the same relaxation time. At 600 K they hold only for a perfect crystal, since a real one's defects can outnumber so few carriers. At 600 K the coefficient can be tens of μV/K off, since the sums count no state over 18 kT from the Fermi level. At 300 K the gap is too wide for the sums to give them."]}, "run_times": {"this_property": ["r²SCAN single point, 2 runs (5 atoms): 8 s (60 k-points) and 19 s (210 k-points) on 4 vCPUs (AMD EPYC).", "r²SCAN single point with band energies, 3 runs (5 atoms, 60 k-points): from 9 s (bands at 30 k-points) to 18 s (bands at 186 k-points) on 4 vCPUs (AMD EPYC), summing to 43 s.", "r²SCAN+SOC single point with band energies, 3 runs (5 atoms, 60 k-points): from 25 s (bands at 308 k-points) to 38 s (bands at 106 k-points) on 16 vCPUs, summing to 92 s.", "BoltzTraP2, band interpolation and Boltzmann transport (5 atoms, 6 bands, 645 irreducible k-points): 9 s on 4 vCPUs (AMD EPYC).", "BoltzTraP2, band interpolation and search for valleys (5 atoms, 6 bands, 645 irreducible k-points): 8 s on 4 vCPUs (AMD EPYC).", "Together these used 30 vCPU-minutes."]}}